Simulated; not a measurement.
{"material": "Al0.67Sc0.33N with La on 8.33% of the cation sites, as a (0001) film at +1% biaxial strain", "series": ["Wurtzites with 4 La on cation sites, in a cell of 48 formula units, as a film at +1% strain: the host changes", "Al0.67Sc0.33N with 4 X on cation sites, in a cell of 48 formula units, as a film at +1% strain: the element X changes", "Al0.67Sc0.33N with 4 La on cation sites, in a cell of 48 formula units, as a film: the strain changes", "Al0.67Sc0.33N with n La on cation sites, in a cell of 48 formula units, as a film at +1% strain: the number n changes"], "method": "Plane-wave PAW DFT in our DFT code, with static nuclei, in a neutral periodic cell of 48 formula units, Al28Sc16La4N48. Structures were searched with the learned potential PET-MAD, which also proposed the steps, and relaxed on r²SCAN+rVV10's forces at the k-point (¼, ¼, ¼). Values in r²SCAN, PBEsol and LDA are each relaxed again in that functional, on its own lattice, and HSE06's are single points on the r²SCAN+rVV10 structures. Energies, gaps and charges are taken on four k-points that include Γ, after a search for lower electronic states, which also tries spin in the main method, and in the others if the gap is narrow. A gap is between the last filled and the first empty level there, a defect's included. The smooth cutoff is centred at 570 eV, or 510 eV in HSE06. The film is a bulk cell with no surfaces, whose plane is held at this strain from the same composition's stress-free wurtzite phase (positive is tensile). Its height is free. The cations are in one fixed quasi-random arrangement. Coordinations are Hoppe's effective ones, with their weighted bond lengths. The layered structure is the wurtzite's own cell, relaxed with each column's mean buckling held at zero, so it needn't be a minimum. Two cells' levels are lined up by the mean electrostatic potential at their N atoms. There is no vibrational, surface or interface energy.", "known_errors": ["The checks against measurements give mean differences, for r²SCAN+rVV10 unless another method is named. Our marks were set beforehand. A value's is in brackets, and changes between compositions or stresses have to be within 50% of their size, with 80% going the right way.", "The lattice constant a, against AlScN and GaScN films: 0.8% off on 13 values (mark 1%); the changes are 31% off; 9 of 9 go the right way. This met our marks.", "The ratio c/a, against AlScN, AlBN, GaScN and ZnMgO films: 0.9% off on 20 values (mark 1.5%); the changes are 33% off; 12 of 12 go the right way. This met our marks.", "The HSE06 gap, against AlScN, AlBN, AlYN and ZnMgO films: 12% off on 13 values (mark 10%); the changes are 39% off; 7 of 8 go the right way. This missed our marks.", "The dopant's share past which rock salt is lower than wurtzite, against where it first appears in films: 33% off on 4 values (mark 25%). This missed our marks. It's 49% against 35 to 40% in AlScN, 37% against 58% in ZnMgO, and 19% against 30% in AlCrN.", "Other dopants weren't checked, nor the effects of vacancies or strain.", "VASP's r²SCAN+rVV10 differs by 1% on 7 energies (of 339 meV per formula unit on average).", "In undoped crystals, on 33 energies (of 350 meV per formula unit on average), the differences from the RPA are 3% for r²SCAN+rVV10, 5% for r²SCAN, 9% for PBEsol, 6% for LDA and 4% for HSE06.", "A doped cell's stress-free phases are searched twice, the second time harder. So a lower form may remain.", "Another quasi-random arrangement of the dopants changed 36 energies between phases by 5% on average, and 27 meV per formula unit at most."], "energy_over_the_wurtzite_phase_meV_per_formula_unit": {"layered hexagonal (held flat)": {"r²SCAN+rVV10": 246.6, "r²SCAN": 252.7, "PBEsol": 205.4, "LDA": 207.0, "HSE06": 243.4, "methods_agree_on_the_sign": "yes"}}, "lowest_of_these": {"r²SCAN+rVV10": "wurtzite", "r²SCAN": "wurtzite", "PBEsol": "wurtzite", "LDA": "wurtzite", "HSE06": "wurtzite"}, "changes": {"from": "Al0.67Sc0.33N with La on 8.33% of the cation sites, as a (0001) film at 0% biaxial strain", "the layered hexagonal (held flat) phase's energy over the wurtzite phase's, in meV per formula unit": {"r²SCAN+rVV10": -59.5, "r²SCAN": -58.4, "PBEsol": -56.8, "LDA": -57.9, "HSE06": -59.0, "methods_agree_on_the_sign": "yes"}, "the wurtzite phase's gap, in eV": {"r²SCAN+rVV10": -0.05, "r²SCAN": -0.04, "PBEsol": -0.05, "LDA": -0.06, "HSE06": -0.05, "methods_agree_on_the_sign": "yes"}, "the wurtzite phase's last filled and first empty levels, in eV": {"HSE06": [0.02, -0.03]}}, "phases": {"wurtzite": {"search": "PET-MAD relaxed 17 starts, of which 17 kept this phase, and r²SCAN+rVV10 refined 1.", "r²SCAN+rVV10": {"a_A": 3.363, "c_A": 5.039, "c_over_a": 1.499, "mean_u": 0.4018, "least_and_most_buckling_of_a_column_A": [0.16, 0.65], "volume_per_cation_site_A3": 24.67, "by_element": {"Al": {"coordination": 4.0, "bond_A": 1.925, "bader_charge_e": 2.48}, "Sc": {"coordination": 4.1, "bond_A": 2.104, "bader_charge_e": 1.88}, "La": {"coordination": 4.1, "bond_A": 2.349, "bader_charge_e": 1.8}, "N": {"coordination": 3.6, "bond_A": 1.979, "bader_charge_e": -2.23}}, "mean_stress_in_the_plane_GPa": 2.5}, "r²SCAN": {"a_A": 3.367, "c_A": 5.056}, "PBEsol": {"a_A": 3.367, "c_A": 5.01}, "LDA": {"a_A": 3.341, "c_A": 4.958}, "gap_eV": {"r²SCAN+rVV10": 2.93, "r²SCAN": 2.96, "PBEsol": 2.48, "LDA": 2.49, "HSE06": 3.76}}, "layered hexagonal (held flat)": {"r²SCAN+rVV10": {"a_A": 3.363, "c_A": 4.638, "c_over_a": 1.379, "mean_u": 0.5, "least_and_most_buckling_of_a_column_A": [0.0, 0.0], "volume_per_cation_site_A3": 22.71, "by_element": {"Al": {"coordination": 3.6, "bond_A": 1.885, "bader_charge_e": 2.5}, "Sc": {"coordination": 4.2, "bond_A": 2.066, "bader_charge_e": 1.86}, "La": {"coordination": 4.4, "bond_A": 2.296, "bader_charge_e": 1.74}, "N": {"coordination": 3.5, "bond_A": 1.944, "bader_charge_e": -2.22}}, "mean_stress_in_the_plane_GPa": -17.4}, "r²SCAN": {"a_A": 3.367, "c_A": 4.661}, "PBEsol": {"a_A": 3.367, "c_A": 4.599}, "LDA": {"a_A": 3.341, "c_A": 4.547}, "gap_eV": {"r²SCAN+rVV10": 1.47, "r²SCAN": 1.51, "PBEsol": 1.08, "LDA": 1.01, "HSE06": 2.15}, "last_filled_and_first_empty_levels'_shifts_from_the_wurtzite_phase_eV": {"HSE06": [0.82, -0.79]}}}, "r²SCAN+rVV10_structure_of_the_wurtzite_phase": {"cell_A": [[10.088, 0.0, 0.0], [0.0, 11.649, 0.0], [0.0, 0.0, 10.078]], "fractional_positions": {"Al": "0.9980 0.0084 0.0015; 0.1623 0.2365 0.0165; 0.9970 0.1520 0.2545; 0.9941 0.9992 0.5003; 0.1544 0.2414 0.4972; 0.9966 0.1458 0.7497; 0.1630 0.9293 0.2518; 0.9972 0.4983 0.5140; 0.9958 0.6735 0.7519; 0.1608 0.9226 0.7520; 0.3373 0.1685 0.2643; 0.5091 0.4062 0.2744; 0.5111 0.2421 0.5024; 0.3340 0.4924 0.0269; 0.4993 0.7642 0.0003; 0.5091 0.9251 0.2559; 0.5095 0.7590 0.5028; 0.4988 0.9159 0.7450; 0.8371 0.2355 0.0134; 0.6651 0.1609 0.2566; 0.6710 0.9969 0.5038; 0.8342 0.2303 0.4988; 0.6719 0.1519 0.7458; 0.8257 0.9288 0.2533; 0.6736 0.5069 0.4995; 0.8324 0.7561 0.5206; 0.6656 0.6860 0.7417; 0.8361 0.9251 0.7464", "Sc": "0.1665 0.3995 0.2423; 0.0005 0.4948 0.0104; 0.1691 0.7592 0.9745; 0.1674 0.7564 0.5190; 0.3244 0.0019 0.0088; 0.4923 0.2502 0.9898; 0.3342 0.9954 0.4772; 0.3314 0.1524 0.7303; 0.5005 0.4182 0.7136; 0.3427 0.6822 0.2300; 0.3346 0.5057 0.4698; 0.3513 0.6712 0.7536; 0.6645 0.0034 0.9905; 0.8307 0.4015 0.2549; 0.8292 0.7699 0.9782; 0.6632 0.6803 0.2597", "La": "0.1839 0.4048 0.7596; 0.9992 0.6875 0.2533; 0.8278 0.3957 0.7454; 0.6467 0.5106 0.9976", "N": "0.9954 0.9973 0.1932; 0.1649 0.2196 0.2041; 0.9959 0.1577 0.4403; 0.1507 0.4066 0.4616; 0.0001 0.9908 0.6884; 0.1473 0.2183 0.6805; 0.0005 0.1680 0.9451; 0.1772 0.4030 0.0081; 0.9971 0.4920 0.2125; 0.1863 0.7839 0.1784; 0.9895 0.6649 0.4879; 0.1461 0.9206 0.4378; 0.0034 0.5179 0.7064; 0.1627 0.7580 0.7298; 0.9949 0.6672 0.9486; 0.1511 0.9359 0.9373; 0.3389 0.0065 0.2279; 0.5023 0.2490 0.2090; 0.3356 0.1800 0.4551; 0.5181 0.4063 0.4656; 0.3305 0.9790 0.6883; 0.5182 0.2347 0.6909; 0.3165 0.1686 0.9412; 0.4587 0.4133 0.9231; 0.3530 0.4909 0.2217; 0.5063 0.7756 0.1862; 0.3465 0.6884 0.4438; 0.5210 0.9140 0.4425; 0.3432 0.5171 0.6684; 0.5129 0.7646 0.6871; 0.3503 0.6542 0.9731; 0.4870 0.9147 0.9338; 0.6637 0.0067 0.2007; 0.8328 0.2228 0.2018; 0.6676 0.1584 0.4453; 0.8340 0.4078 0.4760; 0.6642 0.9933 0.6974; 0.8358 0.2031 0.6814; 0.6772 0.1747 0.9348; 0.8380 0.3946 0.9887; 0.6580 0.4987 0.2353; 0.8112 0.7801 0.1840; 0.6745 0.6748 0.4649; 0.8332 0.9170 0.4485; 0.6584 0.5282 0.6954; 0.8343 0.7622 0.7104; 0.6510 0.6990 0.9287; 0.8449 0.9413 0.9318"}}, "run_times": ["one phase's search with PET-MAD, and its r²SCAN+rVV10 relaxations in our DFT code, 2 runs (96 atoms): 187 to 285 s each on 8 vCPUs (AMD EPYC).", "one phase's r²SCAN+rVV10 relaxations in our DFT code as a clamped film, with starts and steps from PET-MAD (96 atoms): 111 s on 8 vCPUs (AMD EPYC).", "one route's r²SCAN+rVV10 relaxations and elastic bands in our DFT code, with starts and steps from PET-MAD (96 atoms): 1,137 s on 8 vCPUs (Intel Xeon).", "r²SCAN+rVV10 single points in our DFT code, with a search for lower electronic states and Bader charges (96 atoms): 2,421 s on 8 vCPUs (Intel Xeon).", "the phases, bands and saddle relaxed again in r²SCAN, in our DFT code, with steps from PET-MAD (96 atoms): 421 s on 8 vCPUs (AMD EPYC).", "r²SCAN single points in our DFT code, with a search for lower electronic states (96 atoms): 226 s on 8 vCPUs (AMD EPYC).", "the phases, bands and saddle relaxed again in PBEsol, in our DFT code, with steps from PET-MAD (96 atoms): 312 s on 8 vCPUs (AMD EPYC).", "PBEsol single points in our DFT code, with a search for lower electronic states (96 atoms): 91 s on 8 vCPUs (Intel Xeon).", "the phases, bands and saddle relaxed again in LDA, in our DFT code, with steps from PET-MAD (96 atoms): 1,357 s on 8 vCPUs (Intel Xeon).", "LDA single points in our DFT code, with a search for lower electronic states (96 atoms): 69 s on 8 vCPUs (AMD EPYC).", "HSE06 single points in our DFT code, with a search for lower electronic states (96 atoms): 60 s on one H100."]}